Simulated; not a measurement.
{"title": "The residual resistivity of NiSi2 (fluorite) with N between the sites, 12.1 for each 100 of all its sites", "composition, at.%": {"Ni": 29.7, "Si": 59.5, "N": 10.8}, "the perfect crystal": "NiSi2 (fluorite), Fm-3m (225)", "series": ["The residual resistivity of NiSi2 (fluorite) with N between the sites", "The residual resistivity of NiSi2 (fluorite) with defects, about 12 for each 100 of all the crystal's sites", "The residual resistivity of conductors with N between the sites, about 12 for each 100 of all the crystal's sites"], "method": "The Kubo–Greenwood formula, summed by our own script on the levels and velocities of plane-wave PAW DFT in VASP 6.6.1, in r²SCAN, PBEsol and LDA, all on structures that PBEsol relaxed at 520 eV on 2×2×2 k-points. Each method has one self-consistent run on each cell, on 8 other inequivalent k-points, at 400 eV, with a Gaussian smearing of 0.1 eV and the PBE PAW datasets N, Si and Ni. These cells have no spin, since PBEsol, begun with parallel moments, had kept none over 0.15 μB by the end of its relaxation, though its iterations can lose weak ones. A periodic cell conducts perfectly by itself, so each one's conductivity, as a mean over directions, was summed with an added scattering rate η of 0.1 to 0.5 eV (a Lorentzian's half width), and fitted to 1/(ρ + aη) + cη. The result is the cells' mean ρ, and the extrapolation is our own. The atoms are at rest, so it leaves out phonons, as well as grain boundaries, surfaces, spin–orbit coupling and localisation beyond the cell.", "structures found by": "Three supercells of different shapes each had 69 Ni and 138 Si sites. In each, 25 N atoms were put at random, but at least 2.45 Å apart, on images of one place. That place is the lowest that the learned potential PET-MAD found for a lone one, by relaxing it from 5 holes and points between neighbours. Each cell was shaken and relaxed on PET-MAD, and PBEsol then relaxed its atoms and its cell. The disorder is frozen in, and wasn't annealed. We didn't calculate whether the crystal would hold so much, or would hold it in this form, so a real film may instead have other defects, clusters or a second phase.", "our tests": "We compared about 680 of our results with about 3 defects for each 100 sites, in PBEsol, with the dilute limit by another method and program, which they needn't match exactly. In hosts with ample carriers, about 530 defects with no spin gave a median of 0.99 times that limit, with four fifths between 0.78 and 1.22 times, and all between 0.3 and 2.5. Another 70 weak scatterers, whose limit is under 5 µΩ·cm, gave 0.8 to 2.3 times, and 34 that were run with spin 0.2 to 1.9. In semimetals and other hosts with few carriers, 46 gave 0.1 to 3.3 times. That leaves out the cases that we call unresolved and ten whose guests lay in another place, and no larger amount was compared. The functionals share these errors, so their spread is no bound on them.", "lab check": "This method narrowly passed its lab check on crystals. r²SCAN (or PBEsol, for three with moments) was off by a factor of 1.32 on average, where our limit for passing is 1.35, against the measured residual resistivities of 21 crystals with 2 to 26% of vacancies or solutes. It gave 0.6 to 1.3 times the measured value, but 3.5 times for one nitride whose perfect crystal is unstable. It put in the right order all ten pairs that differ only in amount, and whose measured values differ by over 20%. None had interstitials or exchanged atoms, and none was of NiAl, TiN, Ru, Mo, Rh or Ir.", "doubts": ["Some of these results are doubtful; see the notes after them."], "results": {"r²SCAN": {"the residual resistivity, in µΩ·cm": 242, "the same from each cell alone, µΩ·cm": [286, 203, 236], "the same from η of 0.2 to 0.6 eV, µΩ·cm": 246, "the same for the perfect crystal, which should give zero, µΩ·cm": 1.5, "states at the Fermi level, per eV and atom": 0.21, "the perfect crystal's states there": 0.26}, "PBEsol": {"the residual resistivity, in µΩ·cm": 208, "the same from each cell alone, µΩ·cm": [241, 180, 204], "the same from η of 0.2 to 0.6 eV, µΩ·cm": 212, "the same for the perfect crystal, which should give zero, µΩ·cm": 0.9, "states at the Fermi level, per eV and atom": 0.24, "the perfect crystal's states there": 0.3}, "LDA": {"the residual resistivity, in µΩ·cm": 201, "the same from each cell alone, µΩ·cm": [231, 175, 197], "the same from η of 0.2 to 0.6 eV, µΩ·cm": 205, "the same for the perfect crystal, which should give zero, µΩ·cm": 0.8, "states at the Fermi level, per eV and atom": 0.25, "the perfect crystal's states there": 0.31}}, "the methods' range, as % of their mean": 19, "the resistivity over the number of defects for each 100 of all the sites, µΩ·cm": {"r²SCAN": 20, "PBEsol": 17, "LDA": 17}, "each element's rough share of the states at the Fermi level within the atoms' spheres, in r²SCAN, %": {"Ni": 64, "Si": 30, "N": 6}, "the relaxed cells, in PBEsol": {"density, g/cm³": 4.66, "the perfect crystal's density, g/cm³": 4.87, "swelling over the perfect crystal with as many sites, % by volume (unsure by 0.5 points or more)": 9.1, "a guest's mean number of host atoms within 1.25 times its distance from the second nearest": {"Si": 2.3, "Ni": 1.1}, "the largest principal strain of any cell against the perfect crystal, at equal volumes, % (unsure by up to 2 points)": 2.6, "rms move of the atoms from their sites, Å": 0.32, "shortest and typical distance from an atom of the first element to the nearest of the second, Å": {"N–N": [2.6, 2.91], "N–Ni": [1.8, 1.91], "N–Si": [1.66, 1.71], "Ni–Ni": [2.73, 3.61], "Ni–Si": [2.14, 2.27], "Si–Si": [2.35, 2.53]}}, "the first cell": {"vectors, Å": [[5.439, -8.198, 8.415], [-11.114, -8.372, -2.822], [8.214, -8.214, -11.272]], "atoms, Å": [["N", 3.72, -5.57, 1.59], ["N", 0.38, -13.33, -7.16], ["N", 6.21, -15.31, -2.78], ["N", 5.91, -10.49, -1.4], ["N", -0.73, -8.43, -3.91], ["N", -6.81, -11.11, -1.12], ["N", -1.72, -10.98, -1.88], ["N", 3.26, -18.76, -4.41], ["N", 0.94, -17.64, -0.18], ["N", 6.53, -7.13, -8.54], ["N", 1.19, -6.94, -2.8], ["N", -5.53, -4.65, -1.29], ["N", -2.95, -15.65, 4.06], ["N", 4.03, -9.86, -8.54], ["N", 7.91, -14.34, -6.95], ["N", 2.7, -12.17, -9.39], ["N", 4.91, -9.74, 5.9], ["N", 3.0, -13.31, 1.5], ["N", 1.15, -17.49, -5.67], ["N", 8.02, -14.67, 0.97], ["N", 3.86, -4.43, -2.98], ["N", -4.16, -13.51, 2.33], ["N", 9.05, -17.71, -2.91], ["N", 6.47, -12.48, -5.73], ["N", 2.44, -9.47, -3.93], ["Si", 1.27, -15.37, -10.01], ["Si", 4.07, -12.42, -6.91], ["Si", 4.15, -12.76, -10.14], ["Si", 6.74, -9.62, -7.02], ["Si", 6.93, -9.71, -9.8], ["Si", -1.54, -15.28, -10.04], ["Si", 1.55, -18.11, -7.2], ["Si", 3.98, -15.04, -4.18], ["Si", 3.92, -15.05, -7.05], ["Si", 6.77, -12.22, -4.01], ["Si", 7.1, -12.74, -7.31], ["Si", -1.47, -17.78, -7.22], ["Si", -1.52, -17.95, -9.92], ["Si", 1.11, -15.0, -6.93], ["Si", 4.38, -17.48, -3.92], ["Si", 6.74, -15.07, -1.13], ["Si", 6.74, -15.06, -4.41], ["Si", 9.66, -12.19, -1.54], ["Si", 9.75, -12.17, -4.22], ["Si", 1.65, -18.02, -4.14], ["Si", 6.68, -17.73, -1.06], ["Si", 4.12, -7.03, -6.92], ["Si", 9.4, -14.94, -1.55], ["Si", 1.38, -20.63, -1.49], ["Si", 1.28, -20.67, -4.45], ["Si", 4.14, -17.81, -1.35], ["Si", -1.23, -12.36, -9.96], ["Si", 1.08, -9.57, -6.83], ["Si", -1.57, -15.27, -7.3], ["Si", 1.27, -12.4, -4.13], ["Si", 1.5, -12.12, -6.56], ["Si", 4.15, -9.58, -4.06], ["Si", 4.14, -9.63, -6.82], ["Si", -4.25, -15.18, -7.23], ["Si", -4.01, -14.96, -9.86], ["Si", -1.25, -12.6, -6.91], ["Si", 1.22, -15.09, -4.25], ["Si", 3.86, -12.47, -1.25], ["Si", 3.99, -12.32, -4.15], ["Si", 7.13, -9.29, -1.81], ["Si", 6.93, -9.53, -4.34], ["Si", -1.61, -15.13, -4.27], ["Si", 1.64, -18.13, -1.63], ["Si", 3.74, -14.97, 1.51], ["Si", 3.79, -15.02, -1.34], ["Si", 6.8, -12.3, 1.32], ["Si", 6.58, -12.15, -1.52], ["Si", -1.54, -17.94, -1.66], ["Si", -1.44, -17.84, -4.25], ["Si", 1.04, -15.14, -1.57], ["Si", 1.11, -7.08, -6.8], ["Si", -6.67, -12.23, -7.32], ["Si", 9.72, -12.23, 1.08], ["Si", -3.9, -9.86, -7.08], ["Si", -4.13, -12.44, -7.19], ["Si", -1.84, -9.71, -4.48], ["Si", -1.45, -9.69, -7.01], ["Si", 1.6, -6.68, -4.43], ["Si", -1.63, -12.47, -4.35], ["Si", 1.43, -9.83, -1.1], ["Si", 0.74, -9.62, -3.88], ["Si", 4.26, -7.03, -1.34], ["Si", 4.18, -6.85, -4.41], ["Si", -4.16, -12.43, -4.52], ["Si", -1.61, -15.13, -1.65], ["Si", 1.36, -12.6, 1.77], ["Si", 1.19, -12.4, -1.56], ["Si", 4.08, -9.55, 1.72], ["Si", 4.21, -9.74, -1.51], ["Si", -4.2, -15.13, -1.45], ["Si", -4.2, -15.15, -4.43], ["Si", -1.23, -12.49, -1.27], ["Si", 0.92, -15.22, 1.26], ["Si", 4.14, -12.47, 4.33], ["Si", 4.23, -12.1, 1.88], ["Si", 6.98, -9.76, 3.99], ["Si", 6.85, -9.57, 1.41], ["Si", -1.59, -15.2, 1.33], ["Si", 1.65, -4.21, -4.41], ["Si", -6.98, -9.69, -4.4], ["Si", -1.53, -17.9, 1.19], ["Si", -4.24, -7.01, -4.19], ["Si", -4.35, -9.54, -4.31], ["Si", -1.49, -6.96, -1.2], ["Si", -1.48, -6.89, -4.45], ["Si", 1.39, -4.44, -1.32], ["Si", -4.22, -12.45, -1.52], ["Si", -1.28, -9.8, 1.4], ["Si", -1.19, -9.67, -0.95], ["Si", 1.44, -6.99, 1.52], ["Si", 1.53, -6.99, -1.06], ["Si", -7.04, -12.51, -2.02], ["Si", -6.71, -12.15, -4.34], ["Si", -4.28, -9.71, -1.42], ["Si", -1.38, -12.49, 1.4], ["Si", 1.28, -9.47, 4.19], ["Si", 1.51, -9.8, 1.51], ["Si", 3.97, -6.85, 4.32], ["Si", 4.47, -7.03, 1.14], ["Si", -3.86, -12.23, 1.12], ["Si", -1.48, -14.89, 4.53], ["Si", -3.94, -4.17, -1.68], ["Si", 1.34, -12.35, 4.23], ["Si", 3.81, -9.46, 7.25], ["Si", 4.1, -9.3, 4.37], ["Si", -4.49, -15.1, 4.59], ["Si", -4.13, -15.09, 1.39], ["Si", -1.44, -12.32, 4.21], ["Si", 6.54, -9.43, 6.7], ["Si", -7.08, -7.01, -1.41], ["Si", -7.3, -9.61, -1.79], ["Si", 4.02, -15.26, -9.81], ["Si", -4.08, -7.19, -1.48], ["Si", -1.29, -4.28, 1.45], ["Si", -1.15, -4.47, -1.52], ["Si", -9.81, -9.85, -1.44], ["Si", -4.22, -9.64, 1.51], ["Si", 6.55, -15.38, -7.41], ["Si", -1.44, -6.99, 1.37], ["Si", 9.71, -12.17, -6.87], ["Si", 1.3, -4.09, 1.43], ["Si", 1.3, -17.83, -9.88], ["Si", -3.92, -12.59, 3.86], ["Si", 6.82, -17.75, -4.43], ["Si", -1.44, -9.59, 4.08], ["Si", 9.45, -14.99, -4.07], ["Si", 1.28, -6.9, 4.08], ["Si", 1.18, -20.68, -7.15], ["Si", -6.98, -12.46, 1.51], ["Si", 4.08, -17.9, -7.19], ["Si", 6.64, -20.25, -4.44], ["Si", 4.6, -10.04, -10.09], ["Si", 9.66, -18.09, -4.47], ["Si", 1.43, -23.12, -4.43], ["Si", 12.11, -15.13, -4.19], ["Si", 4.07, -20.3, -3.99], ["Si", -1.49, -15.12, -12.65], ["Si", 1.28, -12.72, -10.15], ["Ni", -0.23, -16.66, -11.4], ["Ni", 2.7, -14.27, -11.34], ["Ni", -2.51, -3.24, -0.16], ["Ni", -0.05, -19.09, -8.48], ["Ni", 2.57, -16.41, -8.38], ["Ni", 5.37, -13.78, -8.52], ["Ni", 8.16, -11.02, -8.33], ["Ni", 2.92, -19.66, -6.11], ["Ni", 5.36, -16.4, -5.75], ["Ni", 8.25, -13.5, -5.21], ["Ni", 5.66, -19.03, -2.73], ["Ni", 7.81, -16.4, -2.74], ["Ni", 10.96, -13.64, -2.85], ["Ni", -2.65, -13.59, -11.34], ["Ni", -2.98, -16.58, -8.64], ["Ni", -0.14, -14.05, -8.88], ["Ni", 2.47, -10.85, -8.01], ["Ni", 5.16, -8.3, -8.53], ["Ni", -0.33, -16.32, -5.66], ["Ni", 2.73, -13.75, -5.51], ["Ni", 5.35, -10.9, -5.47], ["Ni", 0.09, -19.24, -3.0], ["Ni", 2.62, -16.37, -2.79], ["Ni", 5.24, -13.57, -2.77], ["Ni", 8.43, -10.77, -3.0], ["Ni", 5.13, -16.24, 0.12], ["Ni", 8.06, -13.31, -0.35], ["Ni", -5.63, -13.81, -8.64], ["Ni", -2.44, -11.29, -8.42], ["Ni", -2.85, -13.89, -5.89], ["Ni", -0.19, -10.98, -5.41], ["Ni", 2.67, -8.37, -5.56], ["Ni", -3.02, -16.56, -2.9], ["Ni", -0.23, -13.72, -2.97], ["Ni", 2.69, -11.1, -2.7], ["Ni", 5.51, -8.08, -3.01], ["Ni", -0.46, -16.42, -0.25], ["Ni", 2.21, -13.8, -0.19], ["Ni", 5.2, -10.93, 0.33], ["Ni", 5.51, -13.71, 2.83], ["Ni", 8.35, -11.06, 2.56], ["Ni", -5.39, -10.87, -5.83], ["Ni", -3.04, -8.22, -5.81], ["Ni", -5.39, -13.77, -3.09], ["Ni", -3.14, -11.0, -3.08], ["Ni", 0.04, -8.35, -2.11], ["Ni", 2.79, -5.86, -2.69], ["Ni", -2.76, -13.75, -0.2], ["Ni", 0.25, -11.3, 0.29], ["Ni", 2.92, -8.43, 0.09], ["Ni", -2.97, -16.76, 2.56], ["Ni", -0.19, -13.85, 2.93], ["Ni", 2.84, -10.82, 3.21], ["Ni", 5.54, -8.15, 2.91], ["Ni", 0.36, -3.21, -2.91], ["Ni", -8.66, -11.08, -3.17], ["Ni", -5.68, -8.35, -2.82], ["Ni", -2.75, -5.75, -2.88], ["Ni", -5.47, -11.05, 0.2], ["Ni", -2.83, -8.42, 0.11], ["Ni", 0.07, -5.67, 0.16], ["Ni", -5.9, -14.07, 2.98], ["Ni", -2.68, -10.95, 2.71], ["Ni", -0.01, -8.41, 2.6], ["Ni", 2.56, -5.42, 3.04], ["Ni", 5.19, -21.67, -5.47], ["Ni", -0.1, -10.81, 5.38], ["Ni", 2.41, -8.11, 5.71], ["Ni", 8.14, -8.3, -11.16]]}, "notes_on_the_results": {"doubts": ["A relaxation stopped early, with forces of up to 0.27 eV/Å and pressures of up to 0.3 GPa."]}, "run_times": ["relaxations with the learned potential PET-MAD, and not DFT, 5 runs (55 to 232 atoms): 45 to 151 s each on 4 vCPUs (AMD EPYC, Intel Xeon).", "PBEsol test for moments, in VASP, 4 runs (207 to 232 atoms): 1,670 to 2,260 s each on 32 vCPUs (AMD EPYC, Intel Xeon).", "PBEsol relaxation, in VASP, 13 runs (207 to 232 atoms): 617 to 8,710 s each on 32 vCPUs (AMD EPYC, Intel Xeon).", "r²SCAN single point with optical matrix elements, in VASP, 6 runs (207 to 232 atoms): 1,464 to 3,739 s each on 32 vCPUs (AMD EPYC, Intel Xeon).", "PBEsol single point with optical matrix elements, in VASP, 6 runs (207 to 232 atoms): 966 to 3,666 s each on 32 vCPUs (AMD EPYC, Intel Xeon).", "LDA single point with optical matrix elements, in VASP, 6 runs (207 to 232 atoms): 966 to 2,913 s each on 32 vCPUs (AMD EPYC, Intel Xeon)."]}